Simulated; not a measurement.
{"formula": "Ba6GaI5", "space_group": "C2/m", "property": "relaxed structure and formation energy", "method": {"name": "r²SCAN+rVV10", "program": "our DFT code"}, "notes": ["A learned potential took the relaxation's first steps, and DFT finished it. No distortion of lower symmetry was looked for, except any that an order of spins or orbitals brings, so the crystal may be unstable against one.", "The values with spin–orbit coupling rest on a further run, with no atom moved. All the others leave it out. In our tests on six compounds, our DFT code and VASP differed by 0.01 eV per atom on average in the coupling's effect on the formation energy.", "The hull is built from a list of measured and predicted phases of these elements, in the same method. Most of those were relaxed by a learned potential and then loosely by DFT, which in a few left the potential's cell as it was.", "The states at the Fermi level are averaged over about 0.1 eV.", "A label such as Ba1 counts that element's sites, in the structure's order.", "The formation energy is relative to bcc Ba, α-Ga and solid I₂.", "Our list of phases has no other structure of this formula, so none was compared."], "values": {"formation_energy_eV_per_atom": -1.452, "energy_above_hull_meV_per_atom": 0, "cohesive_energy_eV_per_atom": 3.42, "band_gap_eV": 0.0, "states_at_fermi_level_per_eV_per_atom": 0.42, "unenhanced_sommerfeld_coefficient_mJ_per_K2_per_mol_of_atoms": 0.99, "density_g_per_cm3": 4.95, "volume_Å3_per_atom": 42.74, "magnetic_order": "none", "formation_energy_with_spin_orbit_eV_per_atom": -1.441, "band_gap_with_spin_orbit_eV": 0.0, "states_at_fermi_level_with_spin_orbit_per_eV_per_atom": 0.42, "dimensions_of_bonding": 3, "is_polar": false, "nearest_neighbours_Å": {"Ba–Ga": 3.25, "Ba–I": 3.51}, "neighbours": {"Ba1": "1 Ga at 3.28 Å and 5 I (2 at 3.53, 2 at 3.58 and 1 at 3.71 Å)", "Ba2": "1 Ga at 3.25 Å and 5 I at 3.51 to 3.62 Å", "Ga": "6 Ba (4 at 3.25 and 2 at 3.28 Å) [octahedron]", "I1": "6 Ba (4 at 3.52 and 2 at 3.71 Å)", "I2": "6 Ba (2 at 3.51 and 4 at 3.53 Å)", "I3": "6 Ba (2 at 3.51, 2 at 3.58 and 2 at 3.62 Å)"}, "lowest_mixture_of_other_formulas": [{"formula": "Ba5GaI4", "space_group": "I4/m", "share_of_atoms": 0.833, "formation_energy_eV_per_atom": -1.413, "structure_is_from": "Alexandria"}, {"formula": "BaI2", "space_group": "Pnma", "share_of_atoms": 0.125, "formation_energy_eV_per_atom": -2.096, "structure_is_from": "the Materials Project"}, {"formula": "Ba", "share_of_atoms": 0.042}], "energy_above_that_mixture_meV_per_atom": -12}, "structure": {"cell": {"a": 8.673, "b": 14.761, "c": 8.478, "beta": 109.1}, "sites": [["Ba", "4i", 0.2258, 0, 0.7567], ["Ba", "8j", 0.2311, 0.1554, 0.2316], ["Ga", "2a", 0, 0, 0], ["I", "2d", 0, 0.5, 0.5], ["I", "4g", 0, 0.3369, 0], ["I", "4h", 0, 0.1793, 0.5]], "relaxed_in": "r²SCAN+rVV10", "before_relaxation": {"source": "a calculated one from the Alexandria database", "space_group": "C2/m", "cell": {"a": 8.807, "b": 15.03, "c": 8.641, "beta": 109.11}, "sites": [["Ba", "4i", 0.2239, 0, 0.7602], ["Ba", "8j", 0.2287, 0.1538, 0.2291], ["Ga", "2a", 0, 0, 0], ["I", "2d", 0, 0.5, 0.5], ["I", "4g", 0, 0.3367, 0], ["I", "4h", 0, 0.179, 0.5]]}}, "notes_on_the_results": {"notes": ["Through its 5 I, each Ba shares edges with 8 Ba, and corners with 9 Ba (Ba–I–Ba 81 to 180°). That count leaves out Ga.", "The relaxed crystal is itself among the listed phases, one from Alexandria.", "No moments survive from a start with parallel spins."], "on_the_method": {"known_error": "On compounds with a large volume per atom in our tests, it missed measured formation enthalpies by 0.06 eV per atom and volumes by 1.7% on average. Its competing phases and elements may have used any of our builds. Put on one zero, their energies agreed within 0.13 meV per atom in nine of ten, but about one magnetic run in fifty ended in another state."}}, "run_times": {"relaxation_and_ground_state": ["The learned potential PET-MAD, first guess at the structure, which DFT may not use (12 atoms): 15 s on 4 vCPUs (AMD EPYC).", "Our DFT code, r²SCAN+rVV10 single point, 3 runs (12 atoms): from 7 s (80 k-points, spin-polarised, light settings) to 9 s (3×3×3 k-mesh, spin-polarised) on 16 vCPUs, summing to 24 s.", "Our DFT code, r²SCAN+rVV10 relaxation, 2 runs (12 atoms): 28 s (80 k-points, 6 steps) and 31 s (192 k-points, 3 steps) on 16 vCPUs (Intel Xeon).", "Our DFT code, r²SCAN+rVV10 single point with band energies (12 atoms, 96 k-points, bands at 160 k-points): 32 s on 16 vCPUs (Intel Xeon).", "Our DFT code, r²SCAN+rVV10 single point with density of states (12 atoms, 36 k-points, 288-point k-mesh for the density of states): 44 s on 16 vCPUs (Intel Xeon).", "Our DFT code, r²SCAN+rVV10+SOC single point with density of states (12 atoms, 36 k-points, 288-point k-mesh for the density of states): 83 s on 16 vCPUs (Intel Xeon).", "Together these used 66 vCPU-minutes."]}}